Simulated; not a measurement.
{"formula": "MnNpCl5", "space_group": "C2/c", "property": "magnetic ground state among collinear orders", "method": {"name": "r²SCAN+U+rVV10 (U = 1.7 eV on Mn)", "program": "dft", "known_error": "On oxides and halides with a U in our tests, it told rightly whether a magnet has a net moment or is an antiferromagnet in 158 of 184, missed measured ordered moments by 0.3 μB on average, and gave an order to 10 of 11 that really have none."}, "notes": ["The moments are spins alone, and a site's is that within a sphere whose radius is about 0.4 of its atom's shortest bond.", "A label such as Cl2 counts that element's sites, in the structure's order.", "The values with spin–orbit coupling rest on a further run, with no atom moved and the spins started along c. All the others leave it out. A small change in an actinide's spin doesn't show that the coupling matters little.", "A partly filled 5f shell has several states in r²SCAN, and a calculation can end in one that is up to 0.1 eV per atom above the lowest, with another gap and another ranking of the magnetic orders.", "The moments on neptunium are the spins alone, without the orbital moment, which opposes the spin and is usually as large or larger. The real moments on neptunium, and their order, may be quite different, or they may vanish.", "r²SCAN puts the filled 5f levels of neptunium too high and the empty ones too low, so the real gap may be much wider than r²SCAN's, as it was by 1.5 to 2 eV in our tests of three dioxides.", "With spin–orbit coupling a gap in r²SCAN+U+rVV10 is usually too narrow, so it needn't be nearer the real one than the gap without."], "caution": "Some of these results are doubtful; see the notes after them.", "values": {"magnetic_order": "ferrimagnetic", "kind_of_order_is_decided_in_this_method": false, "net_moment_μB_per_formula_unit": 1.0, "magnetisation_T": 0.054, "site_moments_μB": {"Mn": 4.35, "Np": -3.67, "Cl2": 0.04, "Cl3": 0.03}, "with_spin_orbit": {"sizes_of_spin_moments_μB": {"Mn": 4.34, "Np": 3.54}, "net_spin_moment_μB_per_formula_unit": 1.12}, "without_it_on_the_same_k_points": {"sizes_of_spin_moments_μB": {"Mn": 4.35, "Np": 3.67}, "net_spin_moment_μB_per_formula_unit": 1.0}, "list_of_orders": [{"order": "the ground state's order (spins opposed in all of the Mn–Np pairs at 4.60 Å, none of the Np–Np pairs at 5.34 Å and none of the Mn–Mn pairs at 5.53 Å)", "energy_meV_per_magnetic_atom": -2.8}, {"order": "spins opposed in half of the Mn–Np pairs at 4.60 Å, none of the Np–Np pairs at 5.34 Å and none of the Mn–Mn pairs at 5.53 Å", "energy_meV_per_magnetic_atom": -2.0}, {"order": "spins opposed in half of the Mn–Np pairs at 4.60 Å, none of the Np–Np pairs at 5.34 Å and all of the Mn–Mn pairs at 5.53 Å", "energy_meV_per_magnetic_atom": -1.4}, {"order": "spins opposed in half of the Mn–Np pairs at 4.60 Å, all of the Np–Np pairs at 5.34 Å and all of the Mn–Mn pairs at 5.53 Å", "energy_meV_per_magnetic_atom": -0.1}, {"order": "parallel spins", "energy_meV_per_magnetic_atom": 0}]}, "structure": {"cell": {"a": 10.729, "b": 8.942, "c": 10.349, "beta": 119.13}, "sites": [["Mn", "4e", 0, 0.17, 0.25], ["Np", "4c", 0.25, 0.25, 0], ["Cl", "4e", 0, 0.6853, 0.25], ["Cl", "8f", 0.118, 0.3289, 0.1598], ["Cl", "8f", 0.1604, 0.0421, 0.47]], "relaxed_in": "r²SCAN+U+rVV10 (U = 1.7 eV on Mn)", "starting_structure": "a calculated one from the Alexandria database"}, "ground_state": {"method": "r²SCAN+U+rVV10", "program": "dft", "energy_above_hull_meV_per_atom": 151}, "notes_on_the_results": {"notes": ["By their coarse meshes of k-points, the list's energies can be several meV off.", "The magnetic order is undecided, since the lowest states are too close to rank with confidence. One of them has opposed spins and no net moment, and the values are for another. Spins are opposed in all of the Mn–Np pairs at 4.60 Å and in none of the Np–Np pairs at 5.34 Å. The pairs that Cl bridges at over 140° are Np–Cl–Np at 5.34 Å (156°), all parallel.", "This is the lowest state found from 16 collinear starts. The list's distances and energies, per Mn or Np atom, are from rougher runs with fewer k-points, on the structure relaxed from parallel spins. With the full k-points, and relaxed only where that promised a gain, this state lies 2.2 meV per Mn or Np atom below parallel spins. Relaxing this order promised next to no gain, so its structure is the one to which the parallel start relaxed. The list leaves out further states, from −1.0 up."]}}